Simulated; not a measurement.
{"formula": "CuIn2AsTe2", "space_group": "I-4m2", "property": "shifts of the vibrations at Γ with pressure", "method": {"name": "harmonic modes at Γ, from force constants by displacements in r²SCAN+rVV10, in cells with 1% less and more volume, with the shape and atoms relaxed", "program": "The DFT code, with our own scripts for the modes and their slopes", "known_error": "In our tests on 14 insulators without moments, half of 62 measured slopes, all under 10 cm⁻¹ per GPa, were met within 0.4, and nine in ten within 1.1."}, "notes": ["A Grüneisen parameter is −d ln ν/d ln V, and a slope is that times the frequency over the bulk modulus, both at zero pressure and 0 K.", "Under 50 cm⁻¹ neither a Grüneisen parameter nor a slope counts as a value, since a small error in the forces can change them much.", "In our tests, two codes' Grüneisen parameters differed by up to 0.15 for lines above 170 cm⁻¹, and mostly by up to 0.4 for those from 90 to 150, and none under 90 was compared. For a line near 90 cm⁻¹ that pressure softens fast, they were −5.9 and −4.4.", "Polar modes are taken at their transverse frequencies.", "The values leave out spin–orbit coupling.", "The remaining notes are on the crystal's structure and ground state.", "r²SCAN+rVV10 puts Cu's and Ag's filled d levels too high, so such a compound's gap is typically 0.6 to 1.1 eV too narrow, and can close.", "With spin–orbit coupling a gap in r²SCAN+rVV10 is usually too narrow, so it needn't be nearer the real one than the gap without."], "values": {"highest_mode_slope_cm-1_per_GPa": 5.7, "highest_mode_gruneisen_parameter": 1.46, "least_gruneisen_parameter_of_modes_from_50_cm-1": -1.0, "modes": [{"frequency_cm-1": 42, "symmetry": "E", "allowed_in": "Raman and infrared", "gruneisen_parameter": null, "slope_cm-1_per_GPa": null, "kinetic_energy_and_motion": "In 39%, Te 25%, As 18%"}, {"frequency_cm-1": 51, "symmetry": "E", "allowed_in": "Raman and infrared", "gruneisen_parameter": -1.0, "slope_cm-1_per_GPa": -0.9, "kinetic_energy_and_motion": "In 44%, Te 42%"}, {"frequency_cm-1": 108, "symmetry": "A1", "allowed_in": "Raman", "gruneisen_parameter": 1.6, "slope_cm-1_per_GPa": 3.1, "kinetic_energy_and_motion": "Te 64%, In 36%"}, {"frequency_cm-1": 124, "symmetry": "B2", "allowed_in": "Raman and infrared", "gruneisen_parameter": 1.6, "slope_cm-1_per_GPa": 3.6, "kinetic_energy_and_motion": "Cu 57%, In 19%, As 17%"}, {"frequency_cm-1": 156, "symmetry": "B2", "allowed_in": "Raman and infrared", "gruneisen_parameter": 1.9, "slope_cm-1_per_GPa": 5.6, "kinetic_energy_and_motion": "Te 51%, Cu 32%; stretches Cu–Te"}, {"frequency_cm-1": 163, "symmetry": "E", "allowed_in": "Raman and infrared", "gruneisen_parameter": 1.5, "slope_cm-1_per_GPa": 4.6, "kinetic_energy_and_motion": "Te 53%, In 46%"}, {"frequency_cm-1": 171, "symmetry": "E", "allowed_in": "Raman and infrared", "gruneisen_parameter": 2.74, "slope_cm-1_per_GPa": 8.6, "kinetic_energy_and_motion": "Cu 61%, Te 39%; stretches Cu–Te"}, {"frequency_cm-1": 187, "symmetry": "A1", "allowed_in": "Raman", "gruneisen_parameter": 1.21, "slope_cm-1_per_GPa": 4.1, "kinetic_energy_and_motion": "In 64%, Te 36%"}, {"frequency_cm-1": 211, "symmetry": "B2", "allowed_in": "Raman and infrared", "gruneisen_parameter": 1.19, "slope_cm-1_per_GPa": 4.6, "kinetic_energy_and_motion": "As 63%, In 36%; stretches In–As"}, {"frequency_cm-1": 211, "symmetry": "E", "allowed_in": "Raman and infrared", "gruneisen_parameter": 1.46, "slope_cm-1_per_GPa": 5.7, "kinetic_energy_and_motion": "As 67%, In 33%; stretches In–As"}], "bulk_modulus_GPa": 55, "percent_change_of_axes_for_1_percent_of_volume": {"a": 0.34, "c": 0.32}}, "structure": {"cell": {"a": 4.356, "c": 18.507}, "sites": [["Cu", "2a", 0, 0, 0], ["In", "4e", 0, 0, 0.3309], ["As", "2c", 0, 0.5, 0.25], ["Te", "4f", 0, 0.5, 0.5735]], "relaxed_in": "r²SCAN+rVV10", "starting_structure": "a calculated one, made by putting other elements into a structure from the Materials Project or the Crystallography Open Database and relaxing it with the learned potential PET-OMat"}, "ground_state": {"method": "r²SCAN+rVV10", "program": "dft", "energy_above_hull_meV_per_atom": 2, "magnetic_order": "none"}, "notes_on_the_results": {"notes": ["A separate calculation of its harmonic spectrum, by frozen waves, found no imaginary mode at its own wavevectors."]}, "run_times": {"this_property": ["r²SCAN+rVV10 relaxation in a fixed cell, 5 runs (6 atoms, 243 k-points): from 15 s (1 step) to 26 s (4 steps) on 4 vCPUs (AMD EPYC), summing to 94 s.", "r²SCAN+rVV10 finite-difference Γ-point phonons with their ground state, 4 runs (6 atoms): from 33 s (243 k-points) to 3.2 min (1,125 k-points) on 16 vCPUs (AMD EPYC), summing to 8.9 min.", "Together these used 2.5 vCPU-hours."]}}